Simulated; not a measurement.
{"formula": "CdSnAs2", "space_group": "I-42d", "property": "thermal expansion", "method": {"name": "the quasi-harmonic approximation to first order (Grüneisen's relation), by finite displacements in r²SCAN+rVV10", "program": "The DFT code for the forces and stresses, with our own scripts for the phonons and their sums", "known_error": "In our test of r²SCAN on 24 metals, mostly elements, the mean coefficient near 300 K was typically 10% from the measured one, and nine in ten were within 27%, while along an axis r²SCAN and PBEsol differed by up to 7 × 10⁻⁶/K in seven metals, and by 17 in a layered one."}, "notes": ["The phonons are frozen waves at 3 special wavevectors, in supercells of up to 32 atoms, with the crystal pulled and pushed by up to 0.8%.", "The modes and the stiffness are kept as at 0 K, so above 300 K a real crystal's coefficient usually rises further than these do.", "The full quasi-harmonic approximation, which lets the crystal soften as it swells and here, as a simplification, takes each frequency as a straight line in the strain, is no surer than the first order.", "The listed modes are at the volume of 0 K, and their Grüneisen parameters are for pressure from all sides. A single mode's is less sure than a group's, above all at a low frequency.", "In a metal the axes are much less sure than their mean.", "Left out are defects, melting and other changes of phase, and any anharmonicity beyond the modes' shift with strain.", "A mean coefficient is over the directions, and at one temperature unless a range is named. The bulk moduli are Reuss's bound. Those at 0 and 300 K are the static lattice's at those temperatures' volumes, so they have only the softening that comes from swelling. The modes are grouped by frequency, and their Grüneisen parameters are weighted by heat capacity. Those, the thermal pressures and any compliances are at the volume of 0 K with zero-point motion, and the mean coefficient is the thermal pressure over three times the modulus there.", "Wavevectors q are in the reciprocal axes of the conventional cell.", "The values leave out spin–orbit coupling."], "caution": "The crystal's structure or ground state is in some doubt; see the notes after the results.", "structure": {"cell": {"a": 6.116, "c": 11.964}, "sites": [["Cd", "4a", 0, 0, 0], ["Sn", "4b", 0, 0, 0.5], ["As", "8d", 0.2541, 0.25, 0.125]], "relaxed_in": "r²SCAN+rVV10", "starting_structure": "a calculated one from the Materials Project"}, "values": {"mean_linear_expansion_at_300_K_1e-6_per_K": 5.2, "expansion_by_axis_at_300_K_1e-6_per_K": {"a": 6.6, "b": 6.6, "c": 2.6}, "thermal_pressure_by_axis_at_300_K_MPa_per_K": {"a": 0.94, "b": 0.94, "c": 0.81}, "compliances_at_0_K_per_TPa": {"S11 + S12": 14.6, "S13": -8.87, "S33": 23.8}, "mean_linear_expansion_by_temperature_1e-6_per_K": {"100 K": 2.3, "200 K": 4.6, "300 K": 5.2, "400 K": 5.5, "500 K": 5.6, "700 K": 5.7, "1000 K": 5.7, "1300 K": 5.8}, "mean_linear_expansion_from_300_to_1000_K_1e-6_per_K": 5.6, "fully_quasi_harmonic_expansion_at_300_K_1e-6_per_K": 5.4, "mean_gruneisen_parameter_at_300_K": 0.64, "mean_frequency_by_third_of_the_modes_cm-1": {"lowest": 52, "middle": 155, "highest": 218}, "gruneisen_parameter_by_third_of_the_modes": {"lowest": -0.8, "middle": 1.3, "highest": 1.4}, "part_of_mean_expansion_by_third_of_the_modes_1e-6_per_K": {"lowest": -2.1, "middle": 3.6, "highest": 3.7}, "thermal_pressure_at_300_K_MPa_per_K": 0.9, "zero_point_swelling_percent_of_volume": 0.3, "volume_at_300_K_Å3_per_atom": 28.13, "density_at_300_K_g_per_cm3": 5.62, "static_bulk_modulus_GPa": 58, "bulk_modulus_at_0_K_GPa": 57, "bulk_modulus_at_300_K_GPa": 57, "heat_capacity_at_constant_pressure_at_300_K_J_per_K_mol_atoms": 23.9, "specific_heat_at_300_K_J_per_g_K": 0.251, "calculated_wavevectors": [{"at": "q = (1/4, 0, 1/4)", "percent_of_zone": 25.0, "modes_as_cm-1_and_gruneisen_parameter": [[27, -0.5], [34, -0.2], [46, -1.9], [48, -1.5], [56, 0.2], [59, -0.1], [65, 0.0], [72, -0.3], [74, -0.3], [129, 1.4], [136, 1.4], [147, 1.1], [177, 1.46], [185, 1.47], [193, 1.59], [193, 1.45], [196, 1.58], [198, 1.55], [218, 1.47], [219, 1.44], [224, 1.44], [226, 1.47], [230, 1.38], [234, 1.29]]}, {"at": "q = (1/4, 0, 3/4)", "percent_of_zone": 25.0, "modes_as_cm-1_and_gruneisen_parameter": [[37, -0.8], [44, -1.5], [45, -1.6], [50, -1.3], [53, -0.5], [57, -1.0], [63, -0.6], [65, -0.5], [89, 1.1], [120, 1.1], [133, 1.4], [144, 1.5], [179, 1.52], [188, 1.65], [193, 1.54], [195, 1.51], [200, 1.53], [201, 1.45], [218, 1.44], [221, 1.41], [224, 1.3], [227, 1.43], [228, 1.39], [231, 1.34]]}, {"at": "q = (1/2, 1/4, 1/4)", "percent_of_zone": 50.0, "modes_as_cm-1_and_gruneisen_parameter": [[39, -1.7], [43, -1.3], [45, -1.1], [50, -0.6], [54, -0.4], [57, -0.7], [63, -0.1], [73, -0.2], [106, 1.2], [122, 1.1], [131, 1.1], [136, 1.1], [177, 1.57], [187, 1.6], [190, 1.6], [195, 1.57], [199, 1.49], [202, 1.51], [218, 1.46], [220, 1.43], [224, 1.36], [227, 1.39], [228, 1.42], [230, 1.32]]}]}, "measured": ["Measured: density 5.72 g/cm³ (chalcopyrite).", "Measured: heat capacity 97.6 J/(mol K), or 24.4 J/(K·mol of atoms).", "Measured: heat capacity 97.6 J/(mol K).", "Measured: linear thermal expansion coefficient 4.7 10⁻⁶/K (300 K).", "Measured: linear thermal expansion coefficient 4.5 10⁻⁶/K (along c, 300 K)."], "ground_state": {"method": "r²SCAN+rVV10", "program": "dft", "energy_above_hull_meV_per_atom": 0, "magnetic_order": "none"}, "notes_on_the_results": {"notes": ["As a check, another set that samples the zone more coarsely (3 special wavevectors, in supercells of up to 32 atoms) gives a mean coefficient of 5.1 × 10⁻⁶/K and a mean Grüneisen parameter of 0.62, both at 300 K. Along an axis the two sets' coefficients differ by up to 1.2 × 10⁻⁶/K. Both sets were chosen by the learned potentials PET-OMAD and PET-MAD, which give 6.7 and 5.4 × 10⁻⁶/K for the mean coefficient at 300 K, on structures that the potentials relaxed and DFT didn't.", "In the coarser set of wavevectors, the Grüneisen parameters of the groups of modes differ by up to 0.07, and their mean frequencies by up to 1%.", "Modes with a negative Grüneisen parameter, which stiffen as the crystal swells, take 2.2 × 10⁻⁶/K from the mean coefficient, which is 29% of what the rest adds. In the coarser set that share is 32%. They lie at 48 cm⁻¹ on average, with 47% of their kinetic energy on Cd.", "In DFT the crystal has no imaginary mode at the wavevectors that were calculated for these numbers, near the volume that zero-point motion gives it. The electrons are smeared by 0.25 eV, which can hide an instability that comes from states near the Fermi level. The crystal is stable throughout the zone in the learned potentials PET-OMAD, PET-MAD and PET-OMat, on structures that the potentials relaxed and DFT didn't.", "A separate calculation of its harmonic spectrum, by frozen waves, found no imaginary mode at its own wavevectors.", "The remaining notes are on the crystal's structure and ground state.", "The ground state's bands, in r²SCAN+rVV10, touch or overlap only slightly, and that functional can close a real gap."]}, "run_times": {"this_property": ["The learned potential PET-OMAD, relaxation, and quasi-harmonic phonons in supercells (8-atom unit cell): 81 s on 4 vCPUs (Intel Xeon).", "The learned potential PET-MAD, relaxation, and quasi-harmonic phonons in supercells (8-atom unit cell): 2.3 min on 4 vCPUs (Intel Xeon).", "The learned potential PET-OMat, relaxation, and quasi-harmonic phonons in supercells (8-atom unit cell): 80 s on 4 vCPUs (Intel Xeon).", "r²SCAN+rVV10 single point, 12 runs (8 atoms, 432 k-points): 29 to 38 s each on 4 vCPUs (AMD EPYC), summing to 7.1 min.", "r²SCAN+rVV10 single point, 252 runs (32 atoms): from 22 s (30 k-points) to 77 s (45 k-points) on 16 vCPUs, summing to 3.5 h.", "Together these used 57 vCPU-hours."]}}